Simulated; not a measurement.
{"formula": "Pd3AuAl4", "space_group": "R3", "property": "electric field gradients and quadrupole couplings", "method": {"name": "r²SCAN", "program": "our DFT code", "known_error": "These runs use's own PAW data, which differ from the ground state's."}, "notes": ["The gradients are for atoms at rest. Vzz is the tensor's principal value of largest size. A coupling is the size of eQVzz/h, for the isotope's tabulated quadrupole moment Q (Stone, IAEA, INDC(NDS)-0833, 2021). A site's number counts its element's sites in the structure's order.", "Spin–orbit coupling is left out, which can move the gradients at and beside Au. In our tests it moved some heavy elements' by next to nothing, and Bi's in Bi₂Se₃ by over half."], "caution": "Some of these results are doubtful; see the notes after them.", "structure": {"cell": {"a": 6.941, "c": 8.51}, "sites": [["Pd", "9b", 0.0337, 0.7645, 0], ["Au", "3a", 0, 0, 0.5344], ["Al", "3a", 0, 0, 0.2231], ["Al", "9b", 0.0996, 0.3996, 0.4402]], "relaxed_in": "r²SCAN", "starting_structure": "a guess, made by putting other elements into another crystal's structure, and relaxing or resizing it with learned potentials"}, "values": {"sites": {"Pd": {"Vzz_1e21_V_per_m2": -1.47, "asymmetry": 0.72, "isotope": "105Pd", "quadrupole_coupling_size_MHz": 23.5, "highest_NQR_line_MHz": 6.52}, "Au": {"Vzz_1e21_V_per_m2": -2.11, "asymmetry": 0.0, "Vzz_axis": "along c (towards a neighbouring Al)", "isotope": "197Au", "quadrupole_coupling_size_MHz": 27.9, "highest_NQR_line_MHz": 14.0}, "Al1": {"Vzz_1e21_V_per_m2": -1.01, "asymmetry": 0.0, "isotope": "27Al", "quadrupole_coupling_size_MHz": 3.57, "highest_NQR_line_MHz": 1.07}, "Al2": {"Vzz_1e21_V_per_m2": -1.6, "asymmetry": 0.74, "isotope": "27Al", "quadrupole_coupling_size_MHz": 5.68, "highest_NQR_line_MHz": 1.57}}}, "ground_state": {"method": "r²SCAN", "program": "our DFT code", "energy_above_hull_meV_per_atom": 0, "magnetic_order": "none"}, "notes_on_the_results": {"notes": ["By Löwdin's projections in our DFT code, Au's d orbitals hold 9.55 electrons, and dxy + dx²−y² − (dxz + dyz)/2 − dz² is +0.02, with z along the axis of Vzz. These counts move charge from anions to cations, so they compare only between sites with like neighbours, and to about 0.03 electron. A positive imbalance makes Vzz more positive, but uneven p orbitals, which aren't counted, often outweigh it.", "The gradient at Pd is what is left of large parts that cancel. In our repeats of gradients over 0.3 × 10²¹ V/m² that passed our other checks, our DFT code's and VASP's sizes differed by over a quarter at 3 of 36 sites of Pd.", "The gradient at Au is less sure than the known error says. Those of linear gold(I) were 11 to 38% too small, and those of square-planar gold(III) up to 1.9 mm/s off, most of all where the measured one is near zero.", "At Pd, Al1 and Al2, a coarser mesh of k-points may change the gradient by up to a quarter, or by 0.04 × 10²¹ V/m² where it is small."]}, "run_times": {"this_property": ["Our DFT code, r²SCAN single point with electric field gradients (8 atoms, 3,456 k-points): 6.4 min on 4 vCPUs (Intel Xeon).", "Our DFT code, r²SCAN single point with electric field gradients on a coarser k-mesh as a check (8 atoms, 1,458 k-points): 84 s on 4 vCPUs (Intel Xeon).", "Our DFT code, r²SCAN single point (8 atoms, 686 k-points): 26 s on 4 vCPUs (AMD EPYC).", "Together these used 33 vCPU-minutes."]}}